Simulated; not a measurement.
{"formula": "Mg2B", "space_group": "P-3m1", "property": "surface energy and work function", "of": {"face": "(1 0 -1 0)", "terminations": ["MgB, with MgB at 0.91 Å beneath it as cut", "2 Mg, with MgB at 0.91 Å beneath it as cut"]}, "method": {"name": "r²SCAN on a slab", "program": "dft", "known_error": "In our r²SCAN tests, work functions were 0.2 eV too low on average and up to 0.7 (37 faces of 16 crystals), and five elements' mean surface energies within 21% of measurement; compounds' are untested."}, "notes": ["The surface stress is rough: in our test on one face of a metal, it went from 0.8 to 1.9 N/m with the mesh and the thickness.", "The cut breaks 34.4 Mg–Mg (3.14 to 3.18 Å), 17.2 Mg–B (2.44 to 2.46 Å) and 2.9 B–B (1.81 Å) bonds per nm², for the two new faces together.", "The slab's two sides differ, so its energy and stress are their means, and any pair of numbers is in the order of the terminations.", "The slab is bare and stoichiometric. A learned potential (PET-OMat) chose its cut and starting positions, from which r²SCAN relaxed it, with its middle held. A reconstruction may have been missed, and no other thickness was tried."], "structure": {"cell": {"a": 3.142, "c": 11.108}, "sites": [["Mg", "2c", 0, 0, 0.1482], ["Mg", "2d", "1/3", "2/3", 0.3836], ["B", "2d", "1/3", "2/3", 0.0014]], "relaxed_in": "r²SCAN", "starting_structure": "a calculated one from the Alexandria database", "slab": {"atoms": 30, "thickness_A": 13.6, "surface_cell": {"a": 3.14, "b": 11.11, "gamma": 90.0}}}, "values": {"mean_surface_energy_J_per_m2": 1.18, "work_function_eV": [3.81, 3.35], "mean_tensile_surface_stress_averaged_over_directions_N_per_m": 0.8, "outer_atoms_move_out_from_slab_middle_A": [{"Mg": -0.01, "B": -0.43}, {"Mg": -0.01}]}, "ground_state": {"method": "r²SCAN", "program": "dft", "energy_above_hull_meV_per_atom": 22, "magnetic_order": "none"}, "notes_on_the_results": {"notes": ["Another cut of this face gives 1.15 J/m²."]}, "run_times": {"this_property": ["The learned potential PET-OMat, first guess at the structure, which DFT may not use (6 atoms): 13 s on 4 vCPUs (AMD EPYC).", "The learned potential PET-OMat, screening and relaxations of candidate slabs, 3 runs (at most 112 atoms): from 47 s (1 face) to 2.3 min (13 faces) on 16 vCPUs (AMD EPYC), summing to 4.0 min.", "r²SCAN relaxation in a fixed cell, 2 runs (6 atoms, 144 k-points, cell with vacuum): 8 s (3 steps) and 10 s (4 steps) on 4 vCPUs (Intel Xeon).", "r²SCAN relaxation in a fixed cell, 3 runs (30 atoms, 48 k-points, cell with vacuum): from 34 s (6 steps) to 69 s (5 steps) on 16 vCPUs, summing to 2.7 min.", "r²SCAN single point, 5 runs (6 atoms): from 5 s (324 k-points, cell with vacuum) to 58 s (2,250 k-points) on 4 vCPUs, summing to 2.2 min.", "r²SCAN single point, 3 runs (30 atoms, 90 k-points, cell with vacuum): 13 to 40 s each on 16 vCPUs, summing to 87 s.", "Together these used 2.3 vCPU-hours.", "These runs were for 5 cuts of its faces together."]}}